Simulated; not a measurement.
{"film": "amorphous In–Zn oxide (In:Zn = 1:1)", "defect": "one added H", "method": "Plane-wave PAW DFT in VASP 6.6.1, with the potentials In_d, Ga_d_GW, Zn, O and H, at 450 eV, in a periodic amorphous cell of about 72 metal atoms, made self-consistent at the one k-point (¼, ¼, ¼). Each run begins with a rough one in PBEsol, which in a charged cell gives a BRMIX warning, as it starts from neutral atoms. Every run is a single point at a structure that r²SCAN relaxed in our DFT code, in a cell that a learned potential had quenched. A defect's structure is a minimum from a search about one site. It needn't be the lowest there, nor its charge the stable one. The cell has one defect for about 100 O, and a uniform background cancels any charge. Its O are matched to the perfect film's by the least movement, which also names any vacant site, and a distance from the defect is from the nearest of that site and its H. r²SCAN and LAK are meta-GGAs, and HSE06 is a screened hybrid. A quadrupole coupling, as NMR sees it, is C_Q = eQV_zz/h, where V_zz is the largest principal value in size of the electric field gradient at the nucleus, with the atoms at rest and no spin. η is that tensor's asymmetry, from 0 to 1, and near 1 the sign of C_Q means little. Q is 2.85783 for ²H, −25.58 for ¹⁷O, 772 for ¹¹⁵In, 107 for ⁷¹Ga and 122 for ⁶⁷Zn, in mb (Pyykkö, Mol. Phys. 116, 1328, 2018), the last good to 8%. The cores are frozen, so their polarisation is left out. The atoms described are any H, any hydroxyl's O, the nearest metal to any H on metal and, where electrons are trapped, the nearby metal or pair of metals whose spheres gain most s electrons in r²SCAN. Beside an H, those must also match the metals that hold the electrons in our DFT code. If that leaves no O or no metal, the most changed one is added, which is that within 4 Å whose 1s level the defect moves most, up or down. In, Ga and Zn count as bonded to O within 2.65, 2.35 and 2.5 Å, and to H within 2.45, 2.2 and 2.25, and H to O within 1.3.", "film's_making": "The film is modelled by 7 cubic, periodic and stoichiometric cells of 162 atoms, with no surface and no hydrogen of their own. A learned potential cooled each from a melt, at 10 K/ps from 1,900 to 700 K, at no pressure. 5 more of this film's cells were dropped for beginning to crystallise. r²SCAN relaxed the cells to zero pressure, though a cube keeps a shear stress of about 1 GPa, and aged them: it put a vacancy (neutral, and +2) or a proton at each O, or a hydride beside each metal atom, relaxed, undid that and relaxed again, and kept any form that was over 0.04 eV lower with no O–O or metal–metal bond. A wider search can still find lower ones. A sputtered or ALD film isn't made so, and its structure may differ.", "known_errors": "Against PySCF's r²SCAN with all electrons in 11 small molecules, the gradients at In, Ga and Zn were on average 10 to 12% too small with the usual potentials, and 2 to 4% with semicore ones, which free the next s and p shells. With either they were about 4% too small at O, and 3% too large at H. In four cells of amorphous InGaZnO₄, semicore potentials raised In's by 10%, Ga's by 9% and Zn's by 4%. No value here is corrected for that. In five defects' cells with the usual potentials, a cutoff of 600 eV or four k-points moved an element's in r²SCAN by under 1% on average. No larger cell was tried, and no second code has repeated a film.", "lab_check": "Against seven measured couplings of Zn, Ga and O in crystalline oxides and hydroxides, r²SCAN's median miss was 20%, which misses our bar of 15%, LAK's 20% and HSE06's 18%. r²SCAN's were 20 to 26% too small at three Ga, 43% at the one Zn, and up to 17% too large at three O. With semicore potentials, which we tried afterwards, its median miss was 18%. We found none at In or H, or in a film.", "series": "Quadrupole couplings: added H atoms in amorphous In–Zn oxide (In:Zn = 1:1)", "cell": {"name": "cell 7, site 131", "atoms_with_no_defect": "In36 Zn36 O90", "side_Å": 12.81, "film's_density_g/cm³": 6.32}, "charge": "−1", "hydrogen_is": "H on metal", "atoms_within_4_Å_of_the_defect_or_described_below,_by_their_numbers_in_this_cell,_xyz_in_Å": "H 162: 0.00 0.00 0.00; Zn 48: 0.16 1.57 -0.28; Zn 40: 0.57 -0.47 1.47; O 146: -1.70 -1.82 -0.28; O 72: 1.19 1.47 -1.94; O 131: 1.43 -2.20 1.10; O 121: -1.02 -1.25 2.40; O 81: -1.62 1.59 1.82; In 30: -2.61 -0.36 1.26; In 28: 0.20 -2.88 -0.51; O 152: -1.69 2.25 -0.98; O 125: -1.11 -0.47 -2.74; O 154: 1.50 0.88 2.48; In 29: 1.04 -0.40 -2.95; O 135: 3.21 0.46 -0.19; O 100: 1.91 -2.02 -1.72; O 91: 0.62 3.43 0.11; In 35: -2.88 0.76 -2.04; Zn 64: 0.07 2.02 3.00; Zn 63: -1.98 -2.20 -2.27; In 24: 3.46 -1.60 -0.36; Zn 38: -2.37 3.09 0.89", "about_this_form": ["This form came from a search for H on metal, which usually isn't the lowest at this charge: in r²SCAN a hydroxyl beside a metal–metal bond is often lower.", "The film doesn't go back once this defect is undone, so its changes include a lasting rearrangement."], "nuclei": [{"nucleus": "²H of atom 162", "is": "an H on metal", "neighbours_(and_how_many_O_each_metal_has)": "Zn at 1.61 Å (3 O), Zn at 1.64 Å (3 O); nearest O at 2.50 and 2.71 Å", "C_Q_MHz": {"r²SCAN": 0.064, "LAK": 0.065, "HSE06": 0.065}, "η": {"r²SCAN": 0.58, "LAK": 0.58, "HSE06": 0.58}}, {"nucleus": "¹⁷O of atom 154", "is": "the most changed O within 4 Å", "neighbours_(and_how_many_O_each_metal_has)": "Zn at 1.90 Å (4 O), Zn at 1.92 Å (3 O), In at 2.22 Å (5 O), Zn at 2.27 Å (5 O)", "from_the_defect_Å": 3.02, "in_the_perfect_film": "Zn at 1.93 Å (4 O), Zn at 1.94 Å (4 O), Zn at 1.99 Å (4 O), In at 2.15 Å (4 O)", "moved_from_there_Å": 1.14, "in_the_perfect_film_in_r²SCAN": {"C_Q_MHz": -1.96, "η": 0.57}, "C_Q_MHz": {"r²SCAN": 2.31, "LAK": 2.17, "HSE06": 2.4}, "η": {"r²SCAN": 0.59, "LAK": 0.63, "HSE06": 0.58}}, {"nucleus": "⁶⁷Zn of atom 48", "is": "the nearest metal to an H on metal", "neighbours": "O at 1.95, 1.95 and 2.08 Å; H at 1.61 Å; nearest metal Zn at 2.72 Å", "from_the_defect_Å": 1.61, "in_the_perfect_film": "O at 1.93, 1.98, 1.99 and 2.04 Å; nearest metal Zn at 2.86 Å", "moved_from_there_Å": 0.17, "in_the_perfect_film_in_r²SCAN": {"C_Q_MHz": 11.4, "η": 0.71}, "C_Q_MHz": {"r²SCAN": 21.9, "LAK": 22.4, "HSE06": 22.6}, "η": {"r²SCAN": 0.93, "LAK": 0.93, "HSE06": 0.99}}], "other_atoms_within_4_Å": {"columns": "the atom (and its neighbours), its distance from the defect in Å, C_Q in MHz in the perfect film in r²SCAN, the same here in r²SCAN, LAK and HSE06, and η here in r²SCAN", "rows": ["Zn 40 (3 O and 1 H, was 4 O) 1.64 16.9 -12.6 12.6 13.1 0.95", "O 146 (In2Zn2) 2.50 5.25 4.25 4.01 4.50 0.74", "O 72 (In2Zn2) 2.71 1.35 1.19 1.14 1.28 0.48", "O 131 (In3Zn) 2.84 -3.17 -3.36 -3.15 -3.62 0.88", "O 121 (In3Zn) 2.89 -1.61 1.70 1.58 1.82 0.88", "O 81 (InZn3) 2.91 -2.66 -2.25 -2.21 -2.35 0.88", "In 30 (6 O) 2.92 152 143 142 151 0.64", "In 28 (6 O) 2.93 -175 197 197 209 0.98", "O 152 (In2Zn2) 2.97 -3.46 -3.94 -3.75 -4.22 0.24", "O 125 (In2Zn2) 3.00 -2.82 2.65 2.51 2.81 0.87", "In 29 (6 O) 3.16 -151 -154 -153 -162 0.64", "O 135 (In3) 3.25 5.79 5.43 5.06 5.69 0.30", "O 100 (In4) 3.27 1.52 -1.92 -1.86 -1.96 0.85", "O 91 (In2Zn) 3.49 5.42 5.49 5.19 5.71 0.40", "In 35 (5 O) 3.61 229 191 190 204 0.54", "Zn 64 (4 O) 3.61 26.2 -22.2 -22.5 -23.2 0.97", "Zn 63 (4 O) 3.73 18.5 11.0 11.3 11.3 0.64", "In 24 (6 O) 3.83 281 296 296 310 0.36", "Zn 38 (4 O) 3.99 24.7 24.4 24.9 25.1 0.77"]}, "run_times": ["r²SCAN ground state, with core levels and field gradients, in VASP, 2 runs (162 to 163 atoms): 498 to 746 s each on 16 vCPUs (AMD EPYC, Intel Xeon).", "LAK ground state, with core levels and field gradients, in VASP (163 atoms): 927 s on 16 vCPUs (AMD EPYC).", "HSE06 ground state, with core levels and field gradients, in VASP (163 atoms): 2,165 s on 16 vCPUs (AMD EPYC)."]}